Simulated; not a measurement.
{"material": "bilayer ZrTe₂", "family": "van der Waals bilayers", "design": {"layer": "ZrTe2"}, "joint": "bilayer ZrTe₂", "method": "Two layers in vacuum, at 0 K, with their atoms and lattice relaxed in r²SCAN+rVV10 (PAW, 500 eV, and 700 eV for the lattice). They are also pressed up to 1.2 Å closer and relaxed again, and the lower minimum is kept. Stiffnesses are those between the layers' centres of mass, with each plane of atoms free to move as a whole, and that for shear is the mean of two directions. The parted layers keep the joint's lattice. Where a crystal has two unlike gaps that alternate, only one is calculated. Band gaps are found on a k-mesh, where any spin–orbit shift is r²SCAN's, and any shift to HSE06 is interpolated from a mesh that may be coarser. Energies and forces have no spin–orbit coupling or dipole correction. No other stacking, magnetic order or charge-density wave is sought.", "check_against_measurements": {"summary": "Against the shear modes of few-layer graphene, hBN and 18 stacks of chalcogenides, measured by Raman scattering or pump and probe, the mean shear stiffness was 38% off in a change between two of them, and it met the check's bar only without Bi₂Te₃ (Zhao et al., 2014), which had been set aside beforehand. It was too low in every case, and by 26 to 62% in the tellurides, among them MnBi₂Te₄ (Bartram et al., 2022), the only magnet or ternary, and one crystal's softer direction was threefold off (Froehlicher et al., 2017). Against breathing modes the normal stiffness was too low in 17 of 20 crystals, and most of its error is from Bi₂Te₃ and MnBi₂Te₄, whose measurements others contradict. The gap was 0.15 Å wider on average than 26 bulk crystals' (Crystallography Open Database), or 0.08 Å without the four whose outermost atoms are pnictogens. The work of separation missed its bar, and at 0.19 J/m² off in a change did no better than predicting none.", "properties": {"shear stiffness": {"bar": "met", "least_change_taken_as_resolved": "40%"}, "normal stiffness": {"bar": "missed, with an error in a change of 76% on all 20 crystals, against a bar of 28%, and 104% for predicting no change", "least_change_taken_as_resolved": "80%"}, "gap between the layers": {"bar": "missed, with an error in a change of 0.33 Å, against a bar of 0.15, and 0.64 for predicting no change", "least_change_taken_as_resolved": "0.35 Å"}}, "failed": {"work of separation": "an error in a change of 0.19 J/m², against a bar of 0.10 and 0.19 for predicting no change"}}, "start": "The layers began as they lie in a library's structure of the crystal, which a learned potential had relaxed. Their gap began at 3.44 Å. Once relaxed, they were pressed 1.2 Å closer and relaxed again, which led to the same energy, within 0.002 J/m².", "spins": "The calculation has no spin polarisation.", "k_mesh": [16, 16], "values": {"normal_stiffness_GPa_per_nm": 57.5, "breathing_mode_per_cm": 27.9, "breathing_mode_share_of_rigid_motion": 1.0, "shear_stiffness_GPa_per_nm": 21.6, "shear_modes_per_cm": [17.1, 17.1], "gap_between_outermost_nuclei_angstrom": 3.214, "nearest_atoms": "Te–Te", "nearest_distance_angstrom": 3.96, "work_of_separation_J_per_m2": 0.328, "rigid_pull_angstrom_and_J_per_m2": [[-0.3545, 0.0535], [-0.1745, 0.0108], [0.0055, 0.0], [0.1855, 0.0086], [0.3655, 0.0282], [0.5455, 0.0533], [0.7255, 0.0802], [0.9055, 0.1069], [1.0855, 0.1321]], "one_layer_as_it_lies_in_the_joint": {"method": "HSE06 plus r²SCAN's spin–orbit shift", "band_gap_eV": 0}, "bilayer": {"method": "HSE06 plus r²SCAN's spin–orbit shift", "band_gap_eV": 0}}, "structure_before_relaxing": {"lattice_angstrom": [[4.0119, 0.0, 0.0], [-2.0059, 3.4744, 0.0], [0.0, 0.0, 25.92]], "symbols": ["Zr", "Te", "Te", "Zr", "Te", "Te"], "positions_angstrom": [[0.0, 0.0, 9.471], [2.006, 1.158, 7.704], [0.0, 2.316, 11.238], [0.0, 0.0, 16.449], [2.006, 1.158, 14.682], [0.0, 2.316, 18.216]], "layer": [0, 0, 0, 1, 1, 1]}, "structure": {"lattice_angstrom": [[3.9927, 0.0, 0.0], [-1.9963, 3.4578, 0.0], [0.0, 0.0, 25.92]], "symbols": ["Zr", "Te", "Te", "Zr", "Te", "Te"], "positions_angstrom": [[0.0, 0.0, 9.584], [1.996, 1.153, 7.812], [0.0, 2.305, 11.35], [0.0, 0.0, 16.331], [1.996, 1.153, 14.564], [0.0, 2.305, 18.102]], "layer": [0, 0, 0, 1, 1, 1]}, "run_times": ["r²SCAN+rVV10 relaxation of the lattice in the DFT code, 2 runs (6 atoms): 65 to 104 s each on 4 vCPUs (AMD EPYC).", "r²SCAN+rVV10 relaxation, 3 runs (3 to 6 atoms): 8 to 29 s each on 4 vCPUs (AMD EPYC).", "r²SCAN+rVV10 single points, 6 runs (6 atoms): 47 to 301 s each on 4 vCPUs (AMD EPYC).", "r²SCAN+rVV10 band edges, 4 runs (3 to 6 atoms): 4 to 6 s each on 16 vCPUs (AMD EPYC).", "r²SCAN spin–orbit band edges, 2 runs (3 to 6 atoms): 24 to 39 s each on 16 vCPUs (AMD EPYC, Intel Xeon).", "HSE06 band edges, 2 runs (3 to 6 atoms): 19 to 29 s each on 16 vCPUs (AMD EPYC, Intel Xeon)."]}